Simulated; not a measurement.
{"subject": "Segregation of H as an interstitial to the metastable form of the coincidence interface of tetragonal MoSi2(110) with O-terminated α-quartz SiO2(0001)", "series": ["Guests as interstitials at the metastable form of the coincidence interface of tetragonal MoSi2(110) with O-terminated α-quartz SiO2(0001), in which the guest changes", "H as an interstitial at the interfaces of MoSi2 (C11b), in which the other material or the faces that meet changes"], "method": "Plane-wave PAW r²SCAN, at a cutoff of 540 eV, with no spin–orbit coupling, zero-point energy or entropy. The periodic cell has 260 sites and one guest for every 1.59 nm² of the interface, 13.6 Å from its images. Its size is fixed, and its second interface, whose atoms are held, is 11.6 Å away across the MoSi2. The learned potential PET-MAD proposed forms at the interface from 66 starts. r²SCAN relaxed 7 of those forms, mostly the likeliest to be lowest. The perfect crystal, in a cell of 81 sites, was searched likewise. Throughout, the perfect crystal included, the guest is an added atom. It may prefer another sort of site, which isn't compared here. A guest beside a vacancy wasn't tried, and a large one may lie lower there. Nor was it tried on the sites of the SiO2 or inside that, where it may lie lower. Relaxations ran to 0.015 eV/Å, looser than the program's default, on 2 k-points with a Gaussian smearing of 0.25 eV. Each energy is a single point on 16 k-points, at a smearing of 0.15 eV, with a search for lower electronic states, extrapolated to no smearing. In those the program solves a few k-points and interpolates to the rest, which isn't its default, and the search's trials take a coarser mesh. The other cells' meshes are about as dense. The other methods are such single points on r²SCAN's lowest structures, scaled to their own volume of MoSi2: PBEsol (510 eV, lengths × 0.9978) and RPBE (510 eV, lengths × 1.0101). Neighbours are an element's atoms up to 1.25 times as far as its nearest. A segregation energy is a form's energy less that of the guest's lowest form in the perfect crystal, so a negative one means that the interface binds it. The perfect crystal's lowest form was also relaxed in r²SCAN in a cell of 432 sites. That changes its lowest energy by -0.05 eV in r²SCAN, -0.05 eV in PBEsol and -0.05 eV in RPBE, and the segregation energies count from there. Whether the guest would dissolve or precipitate isn't tested.", "known_errors": "In our tests on 6 cases at interfaces, twice the area moved the lowest segregation energy by 0.04 eV on average (8% of the mean size, and at most 0.11 eV), and the change in the work of separation by 0.07 eV on average (8% of the mean size, and at most 0.18 eV). Harder searches on other potentials found a form over 0.05 eV lower, in the bulk or at the interface, in none of 20 random cases, and on the faces in 4 of 20. None of those tests had a compound wire or SiO2. An added guest in a conducting compound has many forms. In MoSi2 and WSi2 a defect's energy can converge slowly with the cell's size. So a weak binding's sign may differ at a lower coverage. ", "lab_check": "Too few measurements could be compared to pass or fail our segregation energies at interfaces. Against the only one, a loosely measured enthalpy at Al's interface with Al₂O₃, r²SCAN bound the guest too weakly, by 57% of the measured size.", "clean_interface": {"method": "r²SCAN", "surface_cells_of_wire_and_partner": [9, 7], "angle_between_their_shortest_lattice_vectors_deg": 19.0, "wire_strain_percent": 0, "partner_principal_strains_percent": [4.4, 4.0], "wire_thickness_A": 11.6, "partner_thickness_A": 11.4, "wire_atoms_in_a_full_layer": 27, "wire_atoms_added_at_the_interface": 6, "wires_outer_layers": [{"atoms": 6, "spacing_from_the_partners_first_layer_A": 0.78}, {"atoms": 27, "spacing_from_the_partners_first_layer_A": 2.94}], "pairs_across_the_interface": {"Mo-O": {"shortest_A": 1.95, "within_2.64_A": {"pairs_per_nm2": 1.3, "mean_A": 2.05}}, "Mo-Si": {"shortest_A": 3.42}, "Si-O": {"shortest_A": 1.62, "within_2.12_A": {"pairs_per_nm2": 7.5, "mean_A": 1.64}}, "Si-Si": {"shortest_A": 2.99}}, "work_of_separation_J_m2": 5.2, "parted_face": "The faces keep the interface's own arrangement or number of atoms, so they aren't both perfect.", "work_of_adhesion_against_a_perfect_face_J_m2": 4.78, "work_of_parting_one_layer_within_the_wire_J_m2": 3.61, "bonds_that_the_partners_bare_face_formed_A": {"O-O": [1.46, 1.46, 1.59, 1.61, 1.62]}, "partner": "Every layer of it has distorted, by 0.37 to 0.95 Å.", "found_by": "learned potentials' searches over translations and the number of the wire's formula units, with the lowest forms relaxed in r²SCAN. The orientation and termination were chosen, and the interface was kept sharp.", "antisites": "The clean interface already has Mo near a site of the crystal's Si (1.1 Å from the plane). Sites here are named by their atoms in the clean cell. So a guest or vacancy in such an atom's place is really on the other sublattice, and its binding includes that antisite's removal, while the other element in its place restores the crystal's order."}, "doubts": ["Some of these results are doubtful; see the notes after them."], "in_the_perfect_crystal": [{"form": "interstitial", "r²SCAN": {"nearest_site_of_the_clean_cell_A": 1.65, "guest_to_neighbours_A": {"Si": [1.8, 1.8], "Mo": [1.84, 1.84]}, "guest_Voronoi_volume_A3": 7.6, "largest_move_of_the_host_A": 0.15, "guest_Bader_charge_e": -0.62}}], "at_the_interface": [{"form": "interstitial, 0.7 Å from the plane, towards the SiO2", "such_places_per_nm2": 0.63, "r²SCAN": {"nearest_site_of_the_clean_cell_A": 1.9, "guest_to_neighbours_A": {"Si": [1.69], "Mo": [1.84]}, "guest_Voronoi_volume_A3": 14.0, "largest_move_of_the_host_A": 0.27, "guest_Bader_charge_e": -0.6, "segregation_energy_eV": -1.87}}, {"form": "interstitial, on the plane", "such_places_per_nm2": 0.63, "r²SCAN": {"nearest_site_of_the_clean_cell_A": 1.8, "guest_to_neighbours_A": {"Mo": [1.8, 1.9], "O": [2.3]}, "guest_Voronoi_volume_A3": 18.0, "largest_move_of_the_host_A": 0.3, "guest_Bader_charge_e": -0.37, "segregation_energy_eV": -1.64}}, {"form": "interstitial, on the plane", "such_places_per_nm2": 0.63, "r²SCAN": {"nearest_site_of_the_clean_cell_A": 1.26, "guest_to_neighbours_A": {"Si": [1.66], "Mo": [1.86]}, "guest_Voronoi_volume_A3": 15.9, "largest_move_of_the_host_A": 0.43, "guest_Bader_charge_e": -0.63, "segregation_energy_eV": -1.59}}, {"form": "interstitial, on the plane", "such_places_per_nm2": 0.63, "r²SCAN": {"nearest_site_of_the_clean_cell_A": 1.17, "guest_to_neighbours_A": {"Si": [1.67], "Mo": [1.79]}, "guest_Voronoi_volume_A3": 14.8, "largest_move_of_the_host_A": 0.54, "guest_Bader_charge_e": -0.58, "segregation_energy_eV": -1.58}}, {"form": "interstitial, 1.4 Å from the plane, towards the SiO2", "such_places_per_nm2": 0.63, "r²SCAN": {"nearest_site_of_the_clean_cell_A": 1.84, "guest_to_neighbours_A": {"Si": [1.47]}, "guest_Voronoi_volume_A3": 15.4, "largest_move_of_the_host_A": 0.37, "guest_Bader_charge_e": -0.71, "segregation_energy_eV": -1.51}}, {"form": "interstitial, 0.2 Å from the plane", "such_places_per_nm2": 0.63, "r²SCAN": {"nearest_site_of_the_clean_cell_A": 1.7, "guest_to_neighbours_A": {"Mo": [1.84, 1.89], "Si": [2.16, 2.59], "O": [2.52, 2.58]}, "guest_Voronoi_volume_A3": 13.9, "largest_move_of_the_host_A": 0.29, "guest_Bader_charge_e": -0.35, "segregation_energy_eV": -1.22}}], "lowest_form": {"segregation_energy_eV": {"r²SCAN": -1.87, "PBEsol": -1.65, "RPBE": -1.66}, "agreement": "The methods agree on the sign. In r²SCAN, PBEsol and RPBE the interface binds the guest. They span 0.22 eV, or 12% of the largest."}, "cohesion": {"method": "The cell is parted between its two materials by 13 Å of vacuum, with a dipole correction, and relaxed. The change in the work of separation is the guest's energy on the faces less that in its lowest form at the interface (Rice and Wang's measure), so a positive one strengthens it and a negative one embrittles it. This is ideal brittle parting, with no plasticity, and it matters only as far as the guest gathers there. r²SCAN relaxed 4 of the potential's forms on the faces. The two materials stay joined at the cell's second interface.", "lab_check": "This sort missed its lab check, of the sign of a guest's effect on adhesion. With the guest in the lowest form that counted on either face, r²SCAN (in some cases r²SCAN+rVV10) had the right sign in 12 of 13 cases where it lowers a measured adhesion, and in 6 of 11 where it raises one (3 of 11 before we found values on oxides' faces unsound, and stopped counting them). With the guest kept on the wire's face those were 9 of 13 and 9 of 11. Most of the measurements are loose, and a bare face can be far more reactive than a real one.", "doubts": ["The bare oxygen-rich face is far more reactive than a real one, and the lowest way of pairing its oxygens wasn't searched for.", "Some of these results are doubtful; see the notes after them."], "with_the_guest_on_the_face_of_the_wire": {"form": "added, 0.6 Å beneath the outermost plane of the face of MoSi2, though open to the vacuum", "r²SCAN": {"guest_to_neighbours_A": {"Mo": [1.86, 1.9]}, "largest_move_of_the_host_A": 0.13, "guest_Bader_charge_e": -0.4, "segregation_energy_eV": -1.88}, "change_in_work_of_separation_eV_per_guest": {"r²SCAN": -0.01, "PBEsol": -0.08, "RPBE": -0.07}, "at_this_coverage": {"r²SCAN": {"J_m2": 0.0, "percent_of_the_clean_work": 0.0}}, "agreement": "In PBEsol and RPBE it lowers the work of this parting, which may not be the easiest. In r²SCAN the value is within 0.05 eV of zero. They span 0.07 eV, or 88% of the largest."}, "with_the_guest_on_the_face_of_the_other_material": "No value is given. That parting may be the easier one.", "notes_on_the_results": {"doubts": ["Relaxed again without the guest, the host of the form on the MoSi2 ends in another form, 0.27 eV below the clean parted cell in r²SCAN. The guest's energies there count from that host. If it takes that form only once the guest has gone, they're too high by as much.", "In r²SCAN, PBEsol and RPBE, on the faces, the cell without the guest is magnetic, and the guest can change its moments.", "The clean MoSi2 parts more easily within itself, so this isn't where the joint would break, and its own atoms may also gain by staying on the other face.", "So its faces are metastable, and the value of a guest that disturbs them is unsure by up to about 1.0 eV."]}}, "structure": {"about": "The lowest form at the interface, relaxed in r²SCAN, in Å, from the guest outwards. The interface is normal to z.", "cell": [[13.552, 0.0, 0.0], [6.744, 11.755, 0.0], [-0.349, -0.021, 22.942]], "atoms": "H 0.00 0.00 0.00; Si -0.96 -1.39 -0.10; Mo 0.70 -0.04 -1.70; O 2.31 0.56 0.64; O 0.07 -2.36 0.69; O -2.14 -1.01 0.95; O 0.71 0.85 2.70; Si 1.78 1.61 1.76; Si -1.56 1.25 -2.45; Si 0.07 3.16 -0.21; Mo -1.38 -1.35 -2.51; O 0.98 2.87 1.10; O -1.97 1.10 2.44; Si 3.32 -0.41 -0.22; Si -3.01 0.12 1.68; Mo 0.69 2.57 -2.43; Si -0.71 1.03 3.45; Si 0.82 -2.66 -2.47; Si 0.90 -3.23 1.76; O 1.92 -2.26 2.57; Mo 2.98 -1.27 -2.43; Si 2.96 1.34 -2.46; O -3.87 1.06 0.71; O -1.30 3.85 0.38; Si -3.67 -0.10 -2.42; O -0.91 -0.26 4.38; O 3.05 2.19 2.54; Si -0.30 -0.69 -4.67; O 4.69 -0.38 0.66; O -0.18 -3.99 2.68; O 1.85 -4.34 1.04; Si -1.55 3.88 -2.50; O -4.08 -0.65 2.60; Si -1.35 -4.05 -2.38; O -0.73 2.43 4.25; Si -4.52 2.20 -0.25; Si -0.34 1.90 -4.66; Mo 1.92 0.61 -4.67; Si -3.67 -2.69 -2.46; Mo -3.81 2.52 -2.50; Si 3.26 -2.15 3.49; O -2.03 -2.69 4.01; Mo -2.61 0.59 -4.70; O 3.10 -0.81 4.38; Si 1.92 -1.99 -4.69; Si -1.70 -4.09 3.25; Si -1.50 -1.60 5.07; Si -2.20 4.94 1.20; Si 3.13 -3.90 -2.39; Si 3.13 3.90 -2.41; O -2.82 -4.36 2.13; O -3.19 4.15 2.20; Si 2.17 -5.26 -0.25; O 4.63 -2.03 2.63; Si -2.58 -2.03 -4.72; Mo -0.32 -3.34 -4.68; Si 0.71 5.19 -2.39; O -4.72 -3.29 0.61; Si 5.35 -0.01 -2.39; Mo 0.91 -5.30 -2.35; Si 1.91 3.22 -4.68; Si 5.63 -1.33 1.58; Si 4.42 2.54 3.32; Si -0.15 3.76 4.96; O 0.29 4.88 3.87; Si -2.62 3.20 -4.72; Si -5.80 -2.40 -0.22; O -0.25 -2.22 5.87; Si -4.02 -4.71 1.08; Si 4.18 -0.71 -4.66; Mo 5.30 2.60 -2.49; O -3.41 -5.47 -0.21; Si -5.54 -0.51 3.29; Mo -0.34 4.51 -4.67; Si 4.18 1.92 -4.65; O 4.70 1.33 4.36; O 3.41 -3.47 4.38; Si 3.89 0.28 5.30; Mo -5.94 -1.42 -2.44; O -3.19 5.79 0.20; Si -6.05 1.18 -2.42; O 5.67 2.69 2.30; O -2.75 -1.13 5.98; O 1.18 3.31 5.78; Si -3.72 5.08 -2.50; Si -4.86 -0.73 -4.67; O 2.77 1.12 6.14; Si 1.93 -4.64 -4.63; Mo -3.66 -5.28 -2.36; O -4.42 3.22 4.31; O -5.54 0.83 4.16; Si -4.88 1.89 -4.67; Si 0.81 -0.05 -6.96; O -1.64 -5.33 4.28; O 4.16 3.94 4.08; Si -2.58 -4.66 -4.61; Mo 4.18 -3.31 -4.67; O -6.77 -0.41 2.25; Si -1.46 1.24 -6.93; Mo -1.46 -1.37 -6.94; O 1.32 -4.41 5.62; O -3.77 1.34 6.07; O -5.75 -1.83 4.17; O 5.80 4.59 0.47; Mo 0.79 2.56 -6.92; Si -4.97 1.95 5.15; Si 1.85 2.27 6.83; Si 0.68 -3.30 6.62; O -1.35 4.30 5.92; Si 2.75 -4.80 5.00; Mo 5.28 5.10 -1.35; Mo -4.83 -3.34 -4.66; Si 0.78 -2.67 -6.97; Si -5.93 -4.03 -2.41; O -7.15 -2.48 0.73; Si -3.14 0.12 6.94; Si 3.04 1.24 -6.93; Mo 3.05 -1.37 -6.90; Si 1.93 5.83 -4.64; Si 6.67 3.60 1.40; Mo 4.16 4.53 -4.68; O -5.20 -5.55 1.88; O 0.65 1.60 7.66; O -1.77 0.58 7.65; Si -3.72 -0.06 -6.96; Si -2.60 5.83 -4.69; O 4.97 -0.51 6.21; O 1.90 -2.53 7.33; Mo 6.44 0.57 -4.69; Si -1.46 3.86 -6.96; O 7.66 2.63 0.54; Si -1.45 -3.97 -6.94; O -4.86 -3.91 5.41; Mo -3.74 2.57 -6.94; Si -3.73 -2.69 -6.97; Si -6.19 -3.24 4.77; Si 3.07 3.87 -6.94; Si 6.40 3.21 -4.66; Si 4.56 5.13 5.08; Si 3.06 -3.97 -6.92; Si -0.49 0.92 8.57; O -2.92 -3.92 7.16; Si 0.79 5.17 -6.92; O -0.27 -4.10 7.64; Si -7.10 -2.03 -4.65; Si 5.32 -0.06 -6.93; O -6.73 -4.25 3.63; O 3.25 5.60 5.90; Mo 0.81 -5.29 -6.95; Si 7.49 3.88 -2.46; O 2.83 3.14 7.81; Si -2.20 5.26 6.92; Si -8.27 -2.69 -2.41; Si -6.53 -5.64 2.82; Mo 5.31 2.55 -6.91; Si -4.13 -4.80 6.53; O -4.24 -0.33 8.04; Si 5.31 -2.68 -6.94; O 7.69 4.41 2.38; Mo -5.98 -1.38 -6.92; Si -0.33 -0.68 -9.24; O 4.50 -2.56 7.79; Mo 1.94 0.59 -9.14; Si 3.03 -2.57 8.49; O 0.13 -0.33 9.39; Si -1.75 -4.22 8.25; Si -0.32 1.88 -9.25; Mo -3.70 -5.28 -6.94; Mo -2.60 0.61 -9.13; O 5.73 4.58 6.06; O -3.29 4.45 7.80; Si 1.96 -1.99 -9.23; Si -7.10 -4.63 -4.67; Mo -0.32 -3.30 -9.19; Si -2.57 -2.01 -9.21; O 7.32 2.41 6.04; Si 6.41 5.82 -4.62; O 5.41 2.58 7.77; O -7.37 -2.93 5.83; Si 1.89 3.17 -9.14; Si -5.95 -3.98 -6.96; O 2.88 -1.32 9.47; O -1.03 1.93 9.75; O -7.89 -5.83 1.93; Si 4.11 2.79 8.71; Si 4.14 -0.72 -9.13; Si -2.62 3.18 -9.21; Si 6.50 3.46 6.94; Mo -8.25 -5.28 -2.54; Si 5.29 5.17 -6.93; Mo -0.36 4.51 -9.14; O -1.90 -3.23 9.53; O -6.63 -1.42 7.78; Si 7.57 1.23 -6.91; Si 4.16 1.90 -9.26; Si -5.51 -0.92 8.82; Si -4.88 -0.73 -9.22; Si 1.92 -4.61 -9.25; O 3.74 1.55 9.72; O 2.86 -3.95 9.36; Mo 4.20 -3.31 -9.14; Si 9.09 4.39 3.20; O -5.26 -5.17 7.61; Si -4.84 1.90 -9.26; O -1.94 -5.74 8.76; Si -7.93 -1.84 6.90; Si -2.58 -4.64 -9.29; O -4.38 2.75 9.50; O 0.68 5.07 9.55; Mo 8.67 4.52 -4.69; Si -0.34 -5.83 -9.22; Mo -4.83 -3.31 -9.21; Si 7.57 3.87 -6.93; Mo 4.19 4.49 -9.16; Si 0.47 -0.18 11.07; Si 1.93 5.82 -9.24; Si -2.60 5.85 -9.18; Mo 6.46 0.59 -9.13; O -5.02 -2.10 9.87; Si -1.82 1.31 11.27; Si 2.62 1.26 11.13; Mo -1.48 -1.30 -11.33; O 4.58 3.87 9.87; Si 6.42 3.09 -9.08; O 9.26 5.84 3.86; O -6.29 0.13 9.83; Mo 0.76 2.53 -11.37; Si 0.83 -2.66 -11.37; O 7.57 4.20 7.89; Si -7.08 -2.02 -9.17; Si -3.61 -0.01 -11.29; Mo 2.78 -1.34 11.47; Si -1.80 -3.84 11.17; Mo -8.23 -5.28 -6.92; Si -1.44 3.90 -11.30; Si 2.78 -3.95 11.05; Si -6.48 -5.44 8.61; Si 2.91 3.87 -11.23; Si -4.04 -2.68 11.31; Si 0.40 5.07 11.24; Mo -4.05 2.47 11.43; Si 5.30 -0.06 -11.19; O -6.75 -4.18 9.60; O -7.87 -5.74 7.85; Si -7.09 -4.66 -9.22; Mo 0.77 -5.22 -11.45; Si 4.77 5.52 10.36; O -9.76 -5.38 6.08; Si 5.36 -2.76 -11.30; Mo 5.29 2.44 -11.43; Mo -6.02 -1.34 -11.41; Si 9.79 5.16 -6.95; Mo -3.72 -5.29 -11.41; Si 8.95 4.15 8.73; Si 7.17 1.24 11.25; Mo 8.71 4.50 -9.26; Si -6.36 -4.10 11.29; Si 6.92 4.23 -11.04; O 8.74 5.26 9.92; Mo -8.22 -5.30 -11.33; Si 9.50 5.31 11.46"}, "notes_on_the_results": {"doubts": ["The clean interface is only metastable. ", "In r²SCAN, at the interface, the cell without the guest is magnetic, which may be an artefact."]}, "run_times": ["relaxations with the learned potential PET-MAD, which propose the guest's sites, 4 runs (81 to 260 atoms): 61 to 2,067 s each on 16 vCPUs (AMD EPYC, Intel Xeon).", "r²SCAN relaxation, 6 runs (81 to 82 atoms): 50 to 242 s each on 8 vCPUs (AMD EPYC, Intel Xeon).", "r²SCAN single point, with a search for lower electronic states, in the DFT code, 4 runs (81 to 82 atoms): 267 to 420 s each on 8 vCPUs (AMD EPYC).", "PBEsol stresses of the perfect crystal, for its lattice, in the DFT code (3 atoms): 20 s on 16 vCPUs (AMD EPYC).", "PBEsol single point, with a search for lower electronic states, in the DFT code, 4 runs (81 to 82 atoms): 133 to 262 s each on 8 vCPUs (AMD EPYC, Intel Xeon).", "RPBE stresses of the perfect crystal, for its lattice, in the DFT code (3 atoms): 19 s on 16 vCPUs (AMD EPYC).", "RPBE single point, with a search for lower electronic states, in the DFT code, 4 runs (81 to 82 atoms): 173 to 247 s each on 8 vCPUs (AMD EPYC, Intel Xeon).", "r²SCAN relaxation, 11 runs (260 to 261 atoms): 307 to 3,321 s each on 16 vCPUs (AMD EPYC, Intel Xeon).", "r²SCAN relaxation, 4 runs (260 to 433 atoms): 17 to 48 s each on one H100.", "r²SCAN single point, with a search for lower electronic states, in the DFT code, 2 runs (260 atoms): 102 to 262 s each on one H200.", "r²SCAN single point, with a search for lower electronic states, in the DFT code, 11 runs (260 to 433 atoms): 56 to 344 s each on one H100.", "PBEsol single point, with a search for lower electronic states, in the DFT code, 6 runs (260 to 433 atoms): 26 to 147 s each on one H100.", "PBEsol single point, with a search for lower electronic states, in the DFT code, 2 runs (260 atoms): 39 to 122 s each on one H200.", "RPBE single point, with a search for lower electronic states, in the DFT code, 6 runs (260 to 433 atoms): 25 to 155 s each on one H100.", "RPBE single point, with a search for lower electronic states, in the DFT code, 2 runs (260 atoms): 56 to 138 s each on one H200.", "r²SCAN relaxation, 2 runs (261 atoms): 43 to 55 s each on one H200.", "rev-vdW-DF2 stresses of the perfect crystal, for its lattice, in the DFT code (3 atoms): 36 s on 16 vCPUs (Intel Xeon).", "rev-vdW-DF2 single point, with a search for lower electronic states, in the DFT code, 2 runs (81 to 82 atoms): 142 to 155 s each on 8 vCPUs (AMD EPYC).", "rev-vdW-DF2 single point, with a search for lower electronic states, in the DFT code, 2 runs (432 to 433 atoms): 31 to 55 s each on one H100."]}